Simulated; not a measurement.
{"title": "The resistivity that dilute N adds to Nb", "method": "Plane-wave PAW DFT in our DFT code, at 570 eV with a Fermi–Dirac smearing of 0.1 eV. In a small cell of 64 sites, r²SCAN relaxed each defect from one or more shaken starts with no symmetry, and the lowest end was searched for lower electronic and magnetic states in each functional but LAK, which is run without spin, and only where r²SCAN finds no moment. A moment that gains under 0.01 eV is dropped. That form, and up to two within 0.2 eV of it, were then relaxed with their symmetry held in a large cell of 216 sites at the crystal's own lattice, which chose between them. The resistivity is that of a lone defect in the infinite metal, to all orders in the large cell's self-consistent potential (on 3×3×3 k-points), and is averaged over its equivalent sites and orientations. One at.% is one defect for each 100 of the crystal's atoms. At the Nb site, a separate search in that small cell began with the guest in holes beside the empty site. A few of its lowest new ends were further starts, and were ranked in the large cell too. One is taken if it's lower by about 0.02 eV or more. At the Nb site, that search had one more start, which was modelled on the lowest form of a wider search of ours, in which learned potentials proposed forms and VASP relaxed them. At the Nb site, a lower form of another sort, with the guest well off that site or a host atom off its own, is given separately, as a pair. Its gain is from the final runs, while the energies of the next lowest ends are the relaxations', so the two can differ. PBEsol, RPBE and LAK take the same structure, scaled to their own volume of the crystal. It's the cold, dilute limit, with no phonons, clusters or Kondo effect, and with no spin–orbit coupling unless that is named.", "our tests": "In our r²SCAN tests on about ten symmetric defects in six good metals, a denser mesh or a smearing of 0.04 eV changed the resistivity by at most 2%, and a cell of half the size by at most 4% (or 5% for one very weak scatterer). On 28 impurities' places, about twice as many fresh starts of the same kinds found nothing lower by more than about 0.01 eV, but other kinds of start often did. The functionals' spread is no bound on the error. Every guest between the sites also had a separate search, which began with it in a host atom's place. That found a lower form for about one in twelve, all in compounds, and their records give that form or tell of it. About half of all the guests between the sites also had a wider search in VASP, which led to a form lower than ours for about 4% of them, so some of the rest probably have one too. Where H, B, C, N, O, F, P, S, Cl or Ar stands for a host atom, it was also searched from farther off that site. That found a lower form or pair at about one site in five, as their records say. Other guests had that search only in a few roomy hosts. About 600 of the searched sites also had a wider search in VASP, which led to a still lower form or pair at about 4% of them, so some of the rest probably have one too.", "lab check": "This method passed its lab check on elemental metals. The main method differed from the measured residual resistivities of 67 solutes and vacancies, in 12 elemental metals, by 30% on average, where our limit for passing is 35%. The 6 vacancies were off by a factor of 1.6 on average (5 too high), and the 12 solutes in cobalt by a factor of 1.6 on average (11 too low). The worst was a magnetic solute, too low by a factor of 4.9 in r²SCAN, but within a quarter in three other functionals. The main method differed from 6 less certain values, among them Ru's only two, by a factor of 2.3 on average. We found no measurement for Rh, Ir or a compound.", "host": {"formula": "Nb", "structure": "bcc", "space group": "Im-3m (229)", "a, b and c in r²SCAN, Å": [3.304, 3.304, 3.304]}, "defects": [{"defect": "N between the sites", "the added resistivity in the dilute limit, in µΩ·cm per at.%, as a mean over directions": {"r²SCAN": 4.82, "PBEsol": 4.56, "RPBE": 4.73, "LAK": 5.26}, "the methods' range, as % of their mean": 14, "that resistivity from the small cell, in r²SCAN": {"relaxed": 4.71}, "the relaxed defect, in r²SCAN": {"nearest atoms' distances from it, Å (and those of their sites in the perfect crystal)": ["2 Nb at 2.04 (1.65)", "4 Nb at 2.22 (2.34)"], "largest move of a host atom, Å": 0.39, "swelling of the crystal at a fixed number of sites, Å³, from the stress": 7.0, "Bader charge, e": -1.74}, "search": {"starts": 4, "of which ended in this form": 4}}, {"defect": "N bound to a vacancy on the Nb site", "the added resistivity in the dilute limit, in µΩ·cm per at.%, as a mean over directions": {"r²SCAN": 8.47, "PBEsol": 8.08, "RPBE": 8.38, "LAK": 9.2}, "the methods' range, as % of their mean": 13, "that resistivity from the small cell, in r²SCAN": {"relaxed": 8.51, "with the host's atoms left on their sites": 5.15}, "the relaxed defect, in r²SCAN": {"nearest atoms' distances from it, Å (and those of their sites in the perfect crystal)": ["1 Nb at 2.12 (1.67)", "4 Nb at 2.12 (2.34)"], "largest move of a host atom, Å": 0.46, "distance from the site's middle, Å": 1.64, "swelling of the crystal at a fixed number of sites, Å³, from the stress": -3.3, "Bader charge, e": -1.65}, "search": {"starts": 4, "of which ended in this form": 4}, "doubts": ["Some of these results are doubtful; see the notes after them."], "notes_on_the_results": {"doubts": ["In r²SCAN it's only metastable, since the same atoms are 0.10 eV lower as a pair: N in a hole 3.9 Å from a vacancy on the Nb site."]}}], "lower pairs": [{"defect": "N in a hole 3.9 Å from a vacancy on the Nb site", "the added resistivity in the dilute limit, in µΩ·cm per at.%, as a mean over directions": {"r²SCAN": 9.77, "PBEsol": 9.29, "RPBE": 9.64, "LAK": 10.6}, "the methods' range, as % of their mean": 13, "its energy less that of N bound to a vacancy on the Nb site, which has the same atoms, eV": {"r²SCAN": -0.1, "PBEsol": -0.09, "RPBE": -0.04}, "that resistivity from the small cell, in r²SCAN": {"relaxed": 9.71, "with the host's atoms left on their sites": 5.72}, "the relaxed defect, in r²SCAN": {"nearest atoms' distances from it, Å (and those of their sites in the perfect crystal)": ["1 Nb at 2.06 (1.54)", "1 Nb at 2.10 (1.76)", "1 Nb at 2.18 (2.38)", "1 Nb at 2.22 (2.29)", "2 Nb at 2.22 (2.34)"], "largest move of a host atom, Å": 0.6, "distance from the site's middle, Å": 3.93, "swelling of the crystal at a fixed number of sites, Å³, from the stress": -3.3, "Bader charge, e": -1.74}, "search": {"starts": 5, "of which ended in this form": 1, "next lowest ends, in r²SCAN": [{"eV higher, in the large cell": 0.06, "nearest atoms": {"Nb": 5}, "shortest distance, Å": 2.12}]}}], "where it sits": {"about": "Each place's energy over the lowest one's, in eV, with any host atom that it replaces returned to the crystal. Vibrations are left out, and this doesn't say how much dissolves.", "between the sites": {"r²SCAN": 0.0, "PBEsol": 0.0, "RPBE": 0.0}, "bound to a vacancy on the Nb site": {"r²SCAN": 2.64, "PBEsol": 2.62, "RPBE": 2.41}, "in a hole 3.9 Å from a vacancy on the Nb site": {"r²SCAN": 2.53, "PBEsol": 2.53, "RPBE": 2.38}}, "series": ["The resistivity of N between the sites in conductors for wiring", "The resistivity of foreign atoms between the sites of Nb", "The resistivity of N in place of an atom in conductors for wiring", "The resistivity of foreign atoms on the Nb site of Nb", "The resistivity of N paired with a vacancy or a displaced atom in conductors for wiring"], "structures, in r²SCAN": {"crystal": {"primitive vectors, Å": [[-1.6522, 1.6522, 1.6522], [1.6522, -1.6522, 1.6522], [1.6522, 1.6522, -1.6522]], "atoms, Å": ["Nb 0 0 0"], "supercell, in primitive vectors": [[6, 0, 0], [0, 6, 0], [0, 0, 6]]}, "N between the sites": {"place in the crystal, Å": [1.652, 1.652, 0.0], "nearest atoms, from there": ["N 0 0 0", "Nb 0 0 -2.042", "Nb 0 0 2.042", "Nb -1.572 -1.572 0", "Nb 1.572 -1.572 0", "Nb -1.572 1.572 0", "Nb 1.572 1.572 0", "Nb 0 -3.302 1.674", "Nb 3.302 0 -1.674", "Nb -3.302 0 -1.674", "Nb -3.302 0 1.674", "Nb 0 3.302 -1.674", "Nb 3.302 0 1.674", "Nb 0 3.302 1.674", "Nb 0 -3.302 -1.674", "Nb 1.691 1.691 -3.386", "Nb -1.691 1.691 -3.386", "Nb -1.691 -1.691 3.386", "Nb 1.691 -1.691 3.386", "Nb -1.691 1.691 3.386", "Nb 1.691 1.691 3.386", "Nb 1.691 -1.691 -3.386", "Nb -1.691 -1.691 -3.386"]}, "N bound to a vacancy on the Nb site": {"place in the crystal, Å": [0.0, 0.0, 0.0], "nearest atoms, from there": ["N 0 1.638 0", "Nb 1.499 1.612 -1.499", "Nb -1.499 1.612 -1.499", "Nb -1.499 1.612 1.499", "Nb 1.499 1.612 1.499", "Nb -1.609 -1.611 1.609", "Nb 1.609 -1.611 1.609", "Nb 1.609 -1.611 -1.609", "Nb -1.609 -1.611 -1.609", "Nb 3.337 0.002 0", "Nb -3.337 0.002 0", "Nb 0 0.002 3.337", "Nb 0 0.002 -3.337", "Nb 0 -3.345 0", "Nb 0 3.761 0", "Nb 0 -3.284 3.285", "Nb -3.284 -0.037 3.284", "Nb 3.284 -0.037 3.284", "Nb 0 -3.284 -3.285", "Nb 3.284 -0.037 -3.284", "Nb 3.285 -3.284 0", "Nb -3.284 -0.037 -3.284", "Nb -3.285 -3.284 0", "Nb 0 3.32 -3.288", "Nb 3.288 3.32 0", "Nb -3.288 3.32 0", "Nb 0 3.32 3.288"]}, "N in a hole 3.9 Å from a vacancy on the Nb site": {"place of the site that lost its atom, Å": [0.0, 0.0, 0.0], "nearest atoms, from there": ["Nb -1.153 1.417 1.417", "Nb 1.56 1.595 -1.538", "Nb 1.56 -1.538 1.595", "Nb -1.592 -1.551 -1.551", "Nb 1.572 -1.565 -1.565", "Nb -1.605 -1.644 1.617", "Nb -1.605 1.617 -1.644", "Nb 1.765 1.635 1.635", "Nb -0.017 -3.337 0.018", "Nb -0.017 0.018 -3.337", "Nb 3.371 0.013 0.013", "Nb 0.065 3.398 -0.034", "Nb 0.065 -0.034 3.398", "Nb -3.406 0.056 0.056", "N -3.193 1.62 1.62", "Nb -3.276 0.045 3.185", "Nb -3.276 3.185 0.045", "Nb 0.003 -3.265 -3.265", "Nb 3.263 0.009 -3.267", "Nb 3.263 -3.267 0.009", "Nb 0.078 3.28 3.28", "Nb -3.304 -0.011 -3.264", "Nb -3.304 -3.264 -0.011", "Nb 0.005 -3.295 3.302", "Nb 0.005 3.302 -3.295", "Nb 3.332 3.321 -0.01", "Nb 3.332 -0.01 3.321", "Nb -3.224 3.161 3.161", "Nb -5.289 1.632 1.632"]}}, "run_times": ["r²SCAN relaxation of the perfect crystal in our DFT code (1 atoms): 4 s on 8 vCPUs (AMD EPYC).", "r²SCAN relaxations from several starts, without symmetry, in our DFT code, 3 runs (64 to 65 atoms): 594 to 855 s each on 16 vCPUs (AMD EPYC).", "r²SCAN search for lower electronic states in our DFT code, 3 runs (64 to 65 atoms): 320 to 858 s each on 16 vCPUs (AMD EPYC).", "PBEsol stresses of the perfect crystal, for its volume, in our DFT code (1 atoms): 7 s on 8 vCPUs (AMD EPYC).", "PBEsol search for lower electronic states in our DFT code, 3 runs (64 to 65 atoms): 156 to 392 s each on 16 vCPUs (AMD EPYC).", "RPBE stresses of the perfect crystal, for its volume, in our DFT code (1 atoms): 7 s on 8 vCPUs (AMD EPYC).", "RPBE search for lower electronic states in our DFT code, 3 runs (64 to 65 atoms): 184 to 444 s each on 16 vCPUs (AMD EPYC).", "r²SCAN relaxation in our DFT code, 2 runs (216 to 217 atoms): 213 to 538 s each on 16 vCPUs (AMD EPYC).", "r²SCAN residual resistivity in our DFT code, 6 runs (64 to 217 atoms): 69 to 440 s each on 16 vCPUs (AMD EPYC).", "PBEsol residual resistivity in our DFT code (217 atoms): 364 s on 16 vCPUs (AMD EPYC).", "RPBE residual resistivity in our DFT code, 2 runs (216 to 217 atoms): 379 to 429 s each on 16 vCPUs (AMD EPYC).", "LAK stresses of the perfect crystal, for its volume, in our DFT code (1 atoms): 10 s on 8 vCPUs (AMD EPYC).", "LAK residual resistivity in our DFT code, 2 runs (216 to 217 atoms): 404 to 543 s each on 16 vCPUs (AMD EPYC).", "r²SCAN single point on the perfect supercell in our DFT code, 2 runs (64 to 216 atoms): 40 to 46 s each on 16 vCPUs (AMD EPYC, Intel Xeon).", "PBEsol single point on the perfect supercell in our DFT code (216 atoms): 44 s on 16 vCPUs (AMD EPYC).", "RPBE single point on the perfect supercell in our DFT code (216 atoms): 43 s on 16 vCPUs (AMD EPYC).", "r²SCAN stresses of the perfect crystal, for its volume, in our DFT code (1 atoms): 8 s on 8 vCPUs (AMD EPYC).", "r²SCAN residual resistivity in our DFT code, in which at least one calculation stopped for want of memory, 2 runs: 368 to 372 s each on 16 vCPUs (AMD EPYC).", "r²SCAN residual resistivity in our DFT code (216 atoms): 32 s on one H200.", "PBEsol residual resistivity in our DFT code, in which at least one calculation stopped for want of memory, 2 runs: 312 to 488 s each on 16 vCPUs (AMD EPYC).", "PBEsol residual resistivity in our DFT code (216 atoms): 30 s on one H200.", "r²SCAN relaxation in our DFT code, in which at least one calculation stopped for want of memory: 984 s on 16 vCPUs (AMD EPYC).", "r²SCAN relaxation in our DFT code (216 atoms): 40 s on one H100.", "r²SCAN residual resistivity in our DFT code (216 atoms): 39 s on one H100.", "PBEsol residual resistivity in our DFT code (216 atoms): 34 s on one H100.", "RPBE residual resistivity in our DFT code, in which at least one calculation stopped for want of memory: 847 s on 16 vCPUs (Intel Xeon).", "RPBE residual resistivity in our DFT code (216 atoms): 33 s on one H100.", "LAK residual resistivity in our DFT code, in which at least one calculation stopped for want of memory: 162 s on 16 vCPUs (Intel Xeon).", "LAK residual resistivity in our DFT code (216 atoms): 43 s on one H100."]}